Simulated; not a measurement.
{"formula": "NH4ScF4", "space_group": "Pnma", "property": "relaxed structure and formation energy", "method": {"name": "r²SCAN+rVV10", "program": "dft", "known_error": "On layered crystals in our tests, it missed measured formation enthalpies by 0.08 eV per atom and volumes by 1.9% on average; but in 131 F-rich crystals, r²SCAN+rVV10, mostly without a U, made every volume smaller than the measured one, by 6% on average. Its competing phases and elements may have used any of our builds. Put on one zero, their energies agreed within 0.13 meV per atom in nine of ten, but about one magnetic run in fifty ended in another state."}, "notes": ["The hull is built from a list of measured and predicted phases of these elements, in the same method. Most of those were relaxed by a learned potential and then loosely by DFT, which in a few left the potential's cell as it was.", "In our tests the cohesive energies of 22 transition metals missed by 0.4 eV per atom on average, and a compound carries its elements' errors in proportion.", "The formation energy leaves out zero-point energy, which matters with so much hydrogen, and in our tests those of compounds rich in N–H bonds lay 0.06 to 0.19 eV per atom below their measured enthalpies.", "A label such as N1 counts that element's sites, in the structure's order.", "Our list of phases has no other structure of this formula, so none was compared.", "The gap in r²SCAN+rVV10 is typically 20 to 30% too narrow, by our tests."], "values": {"formation_energy_eV_per_atom": -2.307, "energy_above_hull_meV_per_atom": 0, "cohesive_energy_eV_per_atom": 4.5, "band_gap_eV": 6.99, "gap_is_direct": true, "least_direct_gap_eV": 6.99, "density_g_per_cm3": 2.23, "volume_Å3_per_atom": 10.36, "magnetic_order": "none", "dimensions_of_bonding": 2, "is_polar": false, "nearest_neighbours_Å": {"N–H": 1.02, "H–F": 1.76, "Sc–F": 1.99}, "neighbours": {"N1 and N2": "4 H at 1.02 to 1.03 Å", "H1, H2, H3 and H4": "1 N at 1.02 Å, facing 2 F at 2.03 to 2.05 Å (N–H···F 132°)", "H5 and H6": "1 N at 1.03 Å, facing 1 F at 1.76 to 1.77 Å (N–H···F 177 to 178°)", "Sc": "6 F (2 at 1.99, 1 at 2.02 and 3 at 2.03 Å) [ScF₆ octahedron]", "F1, F2 and F5": "2 Sc at 2.02 to 2.03 Å (145 to 159° apart)", "F3 and F4": "1 H at 1.76 to 1.77 Å (bonded to another atom) and 1 Sc at 1.99 Å"}, "shortest_distances_of_other_pairs_Å": {"Sc–Sc": 3.86}, "lowest_mixture_of_other_formulas": [{"formula": "NH4F", "space_group": "P-43m", "share_of_atoms": 0.6, "formation_energy_eV_per_atom": -0.962, "structure_is_from": "our own calculations"}, {"formula": "ScF3", "space_group": "Pnma", "share_of_atoms": 0.4, "formation_energy_eV_per_atom": -4.28, "structure_is_from": "the Materials Project"}], "energy_above_that_mixture_meV_per_atom": -17}, "measured": ["Measured at 93 K: a = 13.503 Å, b = 7.862 Å and c = 8.088 Å (Stephens and Lightfoot, Acta Crystallographica C, 2006; COD 2015675). The relaxed volume is 3.5% smaller. In the measured cell, the relaxed fractional coordinates put every atom but H within 0.18 Å of its measured place, and every H within 0.31 Å. A measured place of H is often rough, above all where it was found with X-rays, which hardly see H and put it too near the atom that it is bonded to.", "Measured on NH4ScF4 (phase not stated): formation enthalpy -2163 kJ/mol (298 K).", "Measured on NH4ScF4 (phase not stated): formation enthalpy -2163 kJ/mol, or -2.242 eV/atom (298 K).", "Measured: volume 10.73 Å³/atom (93 K, diffraction)."], "structure": {"cell": {"a": 13.385, "b": 7.735, "c": 8.004}, "sites": [["N", "4c", 0.0054, 0.25, 0.1234], ["N", "4c", 0.0099, 0.25, 0.6256], ["H", "4c", 0.0511, 0.25, 0.021], ["H", "4c", 0.0537, 0.25, 0.521], ["H", "4c", 0.0496, 0.25, 0.2276], ["H", "4c", 0.0558, 0.25, 0.7279], ["H", "8d", 0.0333, 0.6396, 0.3734], ["H", "8d", 0.0377, 0.6395, 0.8772], ["Sc", "8d", 0.2489, 0.5002, 0.3743], ["F", "4c", 0.2841, 0.25, 0.3285], ["F", "4c", 0.2872, 0.25, 0.9201], ["F", "8d", 0.1037, 0.054, 0.3705], ["F", "8d", 0.1062, 0.0551, 0.8786], ["F", "8d", 0.2472, 0.5473, 0.1243]], "relaxed_in": "r²SCAN+rVV10", "before_relaxation": {"source": "a measured one from the Crystallography Open Database", "space_group": "Pnma", "cell": {"a": 13.503, "b": 7.862, "c": 8.088}, "sites": [["N", "4c", 0.0095, 0.25, 0.1235], ["N", "4c", 0.011, 0.25, 0.624], ["H", "4c", 0.031, 0.25, 0.023], ["H", "4c", 0.031, 0.25, 0.526], ["H", "4c", 0.051, 0.25, 0.221], ["H", "4c", 0.053, 0.25, 0.725], ["H", "8d", 0.0304, 0.66, 0.347], ["H", "8d", 0.0327, 0.663, 0.851], ["Sc", "8d", 0.2496, 0.5001, 0.375], ["F", "4c", 0.283, 0.25, 0.3499], ["F", "4c", 0.2841, 0.25, 0.9003], ["F", "8d", 0.1051, 0.0507, 0.3722], ["F", "8d", 0.106, 0.0512, 0.8762], ["F", "8d", 0.2486, 0.5258, 0.125]]}}, "notes_on_the_results": {"notes": ["DFT reaches this structure both by itself and after a learned potential has taken the relaxation's first steps. No distortion of lower symmetry was looked for, except any that an order of spins or orbitals brings, so the crystal may be unstable against one.", "Through its 6 F, Sc shares corners with 4 Sc (Sc–F–Sc 145 to 159°). That count leaves out N.", "The strongest bonds, judged by their lengths, form layers and separate NH₄ groups, and the shortest contact between those is H–F at 1.76 Å. Between atoms other than H it is N–F at 2.79 Å.", "The formation energy is relative to N₂ molecules, H₂ molecules, hcp Sc (ferromagnetic in r²SCAN+rVV10, unlike the real metal; the moments lower that metal by about 40 meV per Sc atom) and F₂ molecules.", "The NH₄F in the mixture lies 11 meV per atom below a measured form, which is in space group P6_3mc (COD 2107259).", "The ScF₃ in the mixture lies 9 meV per atom below a measured form, which is in space group Pm-3m (COD 4127282).", "The relaxed crystal is itself among the listed phases, one from the Materials Project, and the Materials Project or the COD lists a sample in its space group.", "No moments survive from a start with parallel spins.", "The band gap is direct, at Γ."]}, "run_times": {"relaxation_and_ground_state": ["The learned potential PET-MAD, first guess at the structure, which DFT may not use (80 atoms): 26 s on 4 vCPUs (AMD EPYC).", "r²SCAN+rVV10 single point, 2 runs (80 atoms, 18 k-points, spin-polarised): 21 to 22 s each on 16 vCPUs (AMD EPYC).", "r²SCAN+rVV10 relaxation, 4 runs (80 atoms): from 16 s (8 k-points, 5 steps) to 30 s (18 k-points, 7 steps) on 16 vCPUs (AMD EPYC), summing to 86 s.", "r²SCAN+rVV10 single point with band energies, 2 runs (80 atoms, 18 k-points): 13 s (bands at 4 k-points) and 19 s (bands at 22 k-points) on 16 vCPUs (AMD EPYC).", "Together these used 45 vCPU-minutes."]}}